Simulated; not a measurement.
{"formula": "LiO2", "space_group": "Immm", "property": "electric field gradients and quadrupole couplings", "method": {"name": "r²SCAN", "program": "dft", "known_error": "In our tests on 74 crystals, 83 quadrupole couplings of various elements lay typically 10% from the measured ones, and within 25% four times in five, though small ones can be far off."}, "notes": ["The gradients are for atoms at rest. Vzz is the tensor's principal value of largest size. A coupling is the size of eQVzz/h, for the isotope's tabulated quadrupole moment Q (Stone, IAEA, INDC(NDS)-0833, 2021)."], "caution": "Some of these results are doubtful; see the notes after them.", "values": {"sites": {"Li": {"Vzz_1e21_V_per_m2": -0.07, "asymmetry": 0.66, "Vzz_axis": "along a", "isotope": "7Li", "quadrupole_coupling_size_MHz": 0.072, "highest_NQR_line_MHz": 0.039}, "O": {"Vzz_1e21_V_per_m2": 22.3, "asymmetry": 0.87, "isotope": "17O", "quadrupole_coupling_size_MHz": 13.8, "highest_NQR_line_MHz": 3.73}}}, "structure": {"cell": {"a": 3.803, "b": 4.904, "c": 5.811}, "sites": [["Li", "4i", 0, 0, 0.2339], ["O", "8n", 0.3253, 0.2318, 0]], "relaxed_in": "r²SCAN", "starting_structure": "a calculated one from the Alexandria database"}, "ground_state": {"method": "r²SCAN", "program": "dft", "energy_above_hull_meV_per_atom": 121, "magnetic_order": "none"}, "notes_on_the_results": {"notes": ["At O, a coarser mesh of k-points may change the gradient by up to a quarter, or by 0.04 × 10²¹ V/m² where it is small.", "Where the asymmetry is near 1, Vzz's sign and axis say little.", "The remaining notes are on the crystal's structure and ground state.", "Another structure of this formula, one from the Materials Project in space group Pnnm, lies 80 meV per atom below the crystal."]}, "run_times": {"this_property": ["r²SCAN single point with electric field gradients (6 atoms, 7,776 k-points): 7 s on 16 vCPUs (AMD EPYC).", "r²SCAN single point with electric field gradients (6 atoms, 3,456 k-points): 13 s on 4 vCPUs (AMD EPYC).", "Together these used 2.7 vCPU-minutes."]}}